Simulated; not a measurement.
{"formula": "Sr2MgIr4Ge3", "space_group": "P-4m2", "property": "Mössbauer parameters", "of": {"nucleus": "193Ir"}, "method": {"name": "r²SCAN", "program": "dft", "known_error": "These runs use's own PAW data, which differ from the ground state's."}, "notes": ["Spin–orbit coupling is left out, which can move the gradients at and beside Ir. In our tests it moved some heavy elements' by next to nothing, and Bi's in Bi₂Se₃ by over half.", "Where the asymmetry is near 1, the signs and Vzz's axis say little."], "structure": {"cell": {"a": 4.229, "c": 10.598}, "sites": [["Sr", "2g", 0, 0.5, 0.253], ["Mg", "1a", 0, 0, 0], ["Ir", "1c", 0.5, 0.5, 0.5], ["Ir", "1d", 0, 0, 0.5], ["Ir", "2g", 0, 0.5, 0.8609], ["Ge", "1b", 0.5, 0.5, 0], ["Ge", "2g", 0, 0.5, 0.6233]], "relaxed_in": "r²SCAN", "starting_structure": "a calculated one from the Alexandria database"}, "values": {"sites": {"Ir1": {"isomer_shift_mm_per_s": -0.46, "quadrupole_splitting_mm_per_s": 2.45, "Vzz_1e21_V_per_m2": 15.9, "asymmetry": 0, "Vzz_axis": "along c"}, "Ir2": {"isomer_shift_mm_per_s": -0.49, "quadrupole_splitting_mm_per_s": 2.31, "Vzz_1e21_V_per_m2": 15.0, "asymmetry": 0, "Vzz_axis": "along c"}, "Ir3": {"isomer_shift_mm_per_s": 1.09, "quadrupole_splitting_mm_per_s": -3.57, "Vzz_1e21_V_per_m2": -20.6, "asymmetry": 0.88, "Vzz_axis": "along c (towards a neighbouring Ge)"}}, "mean_isomer_shift_mm_per_s": 0.31}, "ground_state": {"method": "r²SCAN", "program": "dft", "energy_above_hull_meV_per_atom": 11, "magnetic_order": "none"}, "notes_on_the_results": {"notes": ["The parameters are for atoms at rest. Velocities are for the γ ray of 73 keV. The splitting has the sign of eQVzz, for the ground level's tabulated quadrupole moment Q of +751 mb (Stone, IAEA, INDC(NDS)-0833, 2021). A site's number counts its element's sites in the structure's order.", "By Löwdin's projections in the DFT code, Ir1's d orbitals hold 8.10 electrons, and dxy + dx²−y² − (dxz + dyz)/2 − dz² is −0.23, with z along the axis of Vzz; Ir2's d orbitals hold 8.11 electrons, and dxy + dx²−y² − (dxz + dyz)/2 − dz² is −0.24, with z along the axis of Vzz; Ir3's d orbitals hold 8.38 electrons, and dxy + dx²−y² − (dxz + dyz)/2 − dz² is +0.16, with z along the axis of Vzz. These counts move charge from anions to cations, so they compare only between sites with like neighbours, and to about 0.03 electron. A positive imbalance makes Vzz more positive, but uneven p orbitals, which aren't counted, often outweigh it.", "The isomer shift is against Ir metal, from the density at the nucleus by a straight line that is fitted to the measured shifts of 7 sites. So few sites make the known error itself unsure, and five of them are complex ions, which we calculated in salts of our own choice."]}, "run_times": {"this_property": ["r²SCAN single point with electric field gradients (10 atoms, 2,250 k-points): 2.1 min on 4 vCPUs (Intel Xeon).", "r²SCAN single point with electric field gradients on a coarser k-mesh as a check (10 atoms, 968 k-points): 66 s on 4 vCPUs (Intel Xeon).", "r²SCAN single point (10 atoms, 486 k-points): 34 s on 4 vCPUs (AMD EPYC).", "Together these used 15 vCPU-minutes."]}}